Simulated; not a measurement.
{"step": "Al(C2H5)3* + ZrBr4* → Al(C2H5)3Br* + ZrBr3*", "face": "D0₂₃-ZrAl₃(110)", "about": "Part of a network of reactions for the thermal atomic layer deposition of ZrAl3 on itself. The slab was cut from the crystal at rev-vdW-DF2's lattice (a = 4.007, c = 17.296 Å), and is 8.6 Å thick, with its lowest 57% of atoms held and Al outermost. In rev-vdW-DF2 it had the lowest surface energy of 26 endings of 5 low-index faces that aren't polar, each in its smallest cell, at chemical potentials midway between those of the film's equilibria with its two neighbouring solids. In rev-vdW-DF2's tests of this slab with Cl, CO and an adatom, a finer k-mesh than the energies' moved an energy of adsorption by up to 0.03 eV (1.9%), a wider cell (where the site was the same) by 0.01 eV (0.7%), and more held layers by 0.05 eV (3.6%), where the percentages are of those energies' mean size. The film is taken to be this form of the crystal, though it may grow in another, or be amorphous.", "method": "Plane-wave PAW DFT in our DFT code. rev-vdW-DF2 made the structures and vibrations, from starts that learned potentials proposed, and r²SCAN+rVV10, optB88-vdW and RPBE are single points on those structures. optB88-vdW is close kin to rev-vdW-DF2, so their agreement shows little, and RPBE has no dispersion, so it binds large fragments too weakly. A star marks what is adsorbed. Each fragment is alone in its cell on a clean face, where a film that grows is crowded and rough. Energies are electronic, with no zero-point energy unless they say so. The slab is Al110Zr30, with its lowest 80 atoms held, in a cell of 2.45 nm² by 30 Å, with a dipole correction. Its k-mesh is 2×2 shifted for structures and 2×2 shifted for energies, which are extrapolated from a Gaussian smearing of 0.2 eV. Each energy had a search for lower electronic states. rev-vdW-DF2's also tested for a magnet, and the other methods have spin only where it found one. Wavenumbers are with the slab held still, so by the reduced mass the stretch of a bond to one of its atoms is too low, by up to about half where that atom is much the lighter. Reactants and products are each at their lowest found, and apart, from runs that aren't among those timed here. For a metal complex that any cycle doses, a whole silane, H2, O2, O3 and N2O, that is only among the forms in which it lands from the gas. Atoms count as bonded within 1.22 times the sum of their covalent radii plus 0.1 Å, and hollows of different stacking aren't told apart.", "search": "The learned potential PET-MAD began 36 scans and 80 guesses with the bonds half made, and refined the lowest, which it also tried at 24 other places. Another learned potential climbed from 32 copies of the lowest tops. DFT tried 2 of the lowest paths, and a lower one may exist. Moves between sites and conformers are taken to be faster than the step. One calculator jumped between all these structures, which is the likely cause of any warning on its trajectory's energy.", "known_errors": ["Against 15 barriers of small molecules on Ru, Rh, Ir and NiAl, derived from measurements (three are those of functionals that match molecular beams, one of them RPBE), the mean absolute error was 0.41 eV (46% of the mean size) in rev-vdW-DF2, 0.50 (55%) in r²SCAN+rVV10, 0.35 (39%) in optB88-vdW and 0.16 (18%) in RPBE. On average rev-vdW-DF2 put the 7 from the gas 0.56 eV (77%) too low, the 5 splittings on the surface 0.29 eV (31%) too low and the 3 recombinations 0.28 eV (22%) too high. In rev-vdW-DF2, 29 differences between them of over 0.2 eV (0.87 on average) were 58% off, and 86% had the right sign. So rev-vdW-DF2 missed our pass mark (0.2 eV and 25%, with differences under 50% off and 85% right in sign). RPBE met it. Trends between faces are barely tested. No measured case had a halogen, a precursor or a large ligand, or was on Mo or a silicide.", "In all 26 whole reactions that were checked against tabulated enthalpies (of metal halides, carbonyls and RuO₄), all four methods put the way from the gaseous precursor to the film too far uphill, by a mean 1.6 to 1.9 eV a molecule (47% to 57% of the mean size). Their spread doesn't show this error, and how it's shared among the steps is unknown.", "A random 162 steps were searched again on PET-MAD alone, about three times as hard and from another seed. In rev-vdW-DF2 its top was over 0.1 eV lower (about 14% of a typical barrier) in 24, and that much higher in 11. Only 10 of the lower ones were converged saddles that lead to the products, and those were at most 0.5 eV lower.", "As a test of the program alone, VASP made r²SCAN+rVV10 single points on the same structures for 1099 steps of smaller fragments without spin. Its barriers differed from our DFT code's by a mean 0.004 eV (0.6% of their mean size), and by at most 0.03."], "outcome": "On the lowest proposed path DFT couldn't converge this step's saddle, so the barrier is only an estimate, which may be too high or too low. The top is no stationary point: DFT relaxed it with its reacting coordinates held where PET-MAD's path was highest, and with springs on any other bond within the adsorbate that was about to part. Its distances from the slab were held too, as a first relaxation slid away from that point or was otherwise unsound. ", "reaction_energy_eV": {"rev-vdW-DF2": 0.91, "r²SCAN+rVV10": 1.09, "optB88-vdW": 0.75, "RPBE": 0.34, "range": "0.75 eV, 97% of their mean size (0.34 eV without RPBE)", "signs": "agree"}, "in_rev-vdW-DF2": {"apart": {"Al(C2H5)3*": "Al to 2 Al and 1 Zr; C to 1 Al (×2)", "ZrBr4*": "Zr to 4 Al and 1 Zr; Br to 1 Al (×4)", "Al(C2H5)3Br*": "Br to 1 Al; C to 1 Al", "ZrBr3*": "Zr to 4 Al and 1 Zr; Br to 1 Al (×3)"}, "at_the_top": {"bonds_to_the_slab_Å": {"Zr23–Al(s)": [2.77, 2.87, 2.91, 3.07, 3.12], "Br24–Al(s)": [2.55, 2.75], "Br25–Al(s)": [2.66], "Br26–Al(s)": [2.56], "Br27–Al(s)": [2.59]}, "own_bonds_Å": {"Al1–C2": 2.0, "C2–C5": 1.53, "Al1–C9": 1.99, "C9–C12": 1.53, "Al1–C16": 1.97, "C16–C19": 1.54, "Zr23–Br25": 2.62, "Zr23–Br26": 2.73, "Zr23–Br27": 2.69}, "bader_charge_e": -1.65, "bader_charges_e": {"Al1": 2.2, "C2": -0.66, "C5": 0.03, "C9": -0.67, "C12": 0.03, "C16": -0.67, "C19": 0.03, "Zr23": 1.33, "Br24": -0.78, "Br25": -0.67, "Br26": -0.7, "Br27": -0.7}, "work_function_eV": {"clean": 4.21, "with_it": 4.48}, "largest_move_of_a_slab_atom_Å": 0.26, "wavenumbers_cm-1": "27i 17 25 31 38 40 43 47 53 58 69 70 77 84 86 93 96 98 101 111 117 124 126 149 175 181 200 203 215 225 250 286 309 456 493 524 593 616 641 867 885 901 926 934 937 984 992 1000 1164 1175 1179 1194 1208 1214 1355 1361 1362 1378 1382 1395 1432 1438 1444 1446 1450 1457 2840 2854 2876 2886 2891 2894 2906 2919 2937 2952 2957 2970 2972 2979 2987"}}, "notes": ["Whatever has over nine atoms other than H is in a wider cell than the rest. Each energy is taken against its own cell's clean slab."], "run_times": ["a search for a fragment's poses with the learned potential PET-MAD (162 atoms): 4,251 s on 16 vCPUs (Intel Xeon).", "a search for a step's saddles with the learned potential PET-MAD (167 atoms): 9,099 s on 16 vCPUs (AMD EPYC).", "rev-vdW-DF2 search for a saddle and its ends in our DFT code, with the learned potential PET-MAD choosing the steps (167 atoms): 10,573 s on 16 vCPUs (Intel Xeon).", "rev-vdW-DF2 relaxation of a slab in our DFT code (140 atoms): 65 s on 16 vCPUs (AMD EPYC).", "rev-vdW-DF2 single point on a slab in our DFT code, with a search for lower electronic states, 3 runs (140 to 167 atoms): 97 to 773 s each on 16 vCPUs (Intel Xeon).", "r²SCAN+rVV10 single point on a slab in our DFT code, with a search for lower electronic states, 2 runs (140 to 167 atoms): 175 to 303 s each on 16 vCPUs (AMD EPYC, Intel Xeon).", "optB88-vdW single point on a slab in our DFT code, with a search for lower electronic states, 2 runs (140 to 167 atoms): 56 to 86 s each on 16 vCPUs (AMD EPYC).", "RPBE single point on a slab in our DFT code, with a search for lower electronic states, 2 runs (140 to 167 atoms): 41 to 175 s each on 16 vCPUs (AMD EPYC, Intel Xeon).", "searches for saddles and their ends with a learned potential, and not DFT (167 atoms): 20 s on one shared H100.", "rev-vdW-DF2 relaxation of a held top in our DFT code, with the learned potential PET-MAD choosing the steps (167 atoms): 318 s on 16 vCPUs (Intel Xeon).", "rev-vdW-DF2 force constants of an adsorbate by finite differences in our DFT code, 5 runs (167 atoms): 1,101 to 2,221 s each on 16 vCPUs (AMD EPYC, Intel Xeon)."]}